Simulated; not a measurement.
{"compound": "Ru(C5Me5)(C10H11)", "formula": "C20H26Ru", "g_per_mol": 367.5, "ligands_with_charges_guessed_from_their_bond_lengths": {"C5Me5": "Cc1c(C)c(C)[c-](C)c1C, bound by 5 C", "C10H11": "[CH2-]C(C)=Cc1ccccc1, bound by 5 C"}, "crystal": "The start is a measured structure (at 100 K, Glöckner et al., 2011, doi:10.1039/c1dt11436k; COD 7017103). As it's used here, it's in P2_1/c and is made of molecules, with 4 C20H26Ru in a primitive cell.", "method": "Plane-wave PAW DFT in VASP 6.6.1, at 520 eV, without spin–orbit coupling. rev-vdW-DF2 relaxed the crystal, with its cell and in its starting symmetry unless a mode at Γ proved clearly unstable, and the free molecule. r²SCAN-D4, r²SCAN+rVV10 and, in all but the dearest crystals, PBE0-D4 are single points on those structures. The compound is taken to stay this crystal and to evaporate whole: melting, other crystal forms, the loss of a ligand and decomposition weren't calculated, so a value doesn't show that it can be sublimed. Each molecule is in a cube that keeps it over 9 Å from its images, with a dipole correction. The crystal's k-mesh is 3×2×1 for its energies, in a primitive cell of 7.1×13.3×17.8 Å, and repeats over at least 10.5 Å for its relaxation. PBE0's exact exchange is cut off at 7 Å in both phases. No larger or smaller molecule was tried in the vapour. Its vibrations weren't calculated, so it has no vapour pressure, and the crystal's stability is untested.", "known_errors": ["In a check against measurements, rev-vdW-DF2 met our marks for enthalpies and temperatures, but missed our mark for changes between like compounds. They're mostly halides, carbonyls, cyclopentadienyls and β-diketonates, with no amide or alkoxide. Some vibrations, single points and gases' shapes were redone after its first scores.", "On 69 measured crystals the enthalpy's mean error was 13% in rev-vdW-DF2, 13% in r²SCAN-D4, 19% in r²SCAN+rVV10 and 11% in PBE0-D4, with biases of +8%, +3%, +17% and +3%. Part of that is the measurements', as two of one compound differ by 13% on average, in the 39 that have several. In rev-vdW-DF2 the change between 92 like pairs was off by 14 kJ/mol (81% of its mean size), with the right sign in 40 of the 53 changes of 10 kJ/mol or more.", "On 29, the kelvins at which a measured pressure is reached were off by 8%, 12%, 8% and 12%, in that order of methods, and the pressures by a mean 1.0, 1.6, 1.0 and 1.7 powers of ten. For the 16 metal-organics, hypothetical packings included, log10 of the calculated pressure over the measured one averaged +1.2, +1.9, +0.1 and +2.4, and 9 M(acac)3's entropies of sublimation were 12 to 20% too high, which r²SCAN+rVV10's high enthalpies offset.", "Hypothetical packings were off by 24% in 25 enthalpies and 15% in 6 temperatures, in rev-vdW-DF2. The worst temperature, ZrBr4's, was off by -44%.", "A second DFT program, our DFT code, repeated 44 early crystals' static energies on the same structures. It differed by a mean 1.5% in r²SCAN+rVV10, but was always lower in rev-vdW-DF2: by 4 to 7% for compounds with carbon, and by up to 18% for halides.", "In small crystals, 680 eV (six tested) or finer grids (five) moved the static energies by 0.6% at most. Another 3 Å on the least vacuum and the mesh's least repeat (eleven) moved them by up to 0.3%, or 2% in SbI3. A larger cell for the vibrations moved six crystals' entropies by up to 1.6%, and their lowest optical modes by up to 7%, but in 39 whose first cell had forces of over 0.04 eV/Å it moved the entropy by up to 6%, and in 17 of those a low mode by 10 to 58%. ", "For a random 30 early molecules of over 35 atoms, a longer search of the gas's shapes, from another seed, gained at most 0.6 kJ/mol (0.3% of the static energy). "], "spin": {"net_unpaired_electrons": "0", "about": "No other spin of the crystal's own molecule was calculated."}, "sublimation": [{"change": "Ru(C5Me5)(C10H11), crystal → Ru(C5Me5)(C10H11), gas", "static_energy_kJ_per_mol": {"rev-vdW-DF2": 120.6, "r²SCAN-D4": 107.2, "r²SCAN+rVV10": 125.4, "PBE0-D4": 102.1, "range": "23.3 kJ/mol, 20% of their mean size"}, "enthalpy_at_298_K_kJ_per_mol_guessed_as_2RT_less": {"rev-vdW-DF2": 115.7, "r²SCAN-D4": 102.2, "r²SCAN+rVV10": 120.5, "PBE0-D4": 97.2, "range": "23.3 kJ/mol, 21% of their mean size"}}], "parts_of_the_first_static_energy_kJ_per_mol": {"parting_the_rigid_molecules_in_rev-vdW-DF2": 123.0, "their_relaxing_in_the_gas_in_rev-vdW-DF2": -2.3, "the_D4_term_of_r²SCAN-D4": 75.5, "the_D4_term_of_PBE0-D4": 120.5}, "in_rev-vdW-DF2": {"mean_bonds_Å": {"measured": {"Ru–C": 2.203}, "relaxed_crystal": {"Ru–C": 2.209}, "gas": {"Ru–C": 2.209}}, "crystal": {"density_g_per_cm3": 1.5, "short_contacts_between_molecules_Å": {"C···H": 2.67, "H···H": 2.15, "C···C": 3.51}, "space_group": "P2_1/c", "hall_symbol": "-P 2ybc", "cell_Å_and_degrees": [13.333, 7.071, 17.8, 90.0, 104.192, 90.0], "fractional_sites": "Ru 0.2778 0.3884 0.1086; C 0.1135 0.5357 0.2609; C 0.0350 0.5382 0.1900; C 0.2137 0.5793 0.2603; C 0.0599 0.5756 0.1214; C 0.2937 0.5885 0.9450; C 0.1371 0.0902 0.9820; C 0.1092 0.0901 0.1569; C 0.3775 0.1264 0.9910; C 0.3307 0.1277 0.2710; C 0.4993 0.1542 0.1698; C 0.3818 0.6133 0.0897; C 0.2439 0.6220 0.1903; C 0.1890 0.6213 0.0435; C 0.1649 0.6142 0.1181; C 0.2891 0.6149 0.0281; C 0.2202 0.1193 0.0545; C 0.2077 0.1173 0.1325; C 0.3294 0.1390 0.0583; C 0.3094 0.1352 0.1846; C 0.3844 0.1475 0.1394; H 0.0927 0.5040 0.3152; H 0.9548 0.5076 0.1909; H 0.2730 0.5867 0.3150; H 0.0000 0.5767 0.0669; H 0.2263 0.5106 0.9105; H 0.3645 0.5127 0.9414; H 0.2953 0.7278 0.9171; H 0.1340 0.9404 0.9636; H 0.1502 0.1763 0.9337; H 0.0604 0.1276 0.9902; H 0.0420 0.1404 0.1122; H 0.1099 0.1696 0.2101; H 0.0964 0.9392 0.1679; H 0.4011 0.9794 0.9833; H 0.3233 0.1706 0.9367; H 0.4473 0.2152 0.9991; H 0.3273 0.9800 0.2905; H 0.2726 0.2088 0.2923; H 0.4078 0.1838 0.2990; H 0.5212 0.2270 0.2261; H 0.5363 0.2297 0.1296; H 0.5328 0.0102 0.1782; H 0.4523 0.5727 0.0720; H 0.3963 0.7223 0.1346; H 0.3110 0.7131 0.1964; H 0.1228 0.6057 0.9932"}, "gas": {"Ru(C5Me5)(C10H11)": {"search": "The learned potential OrbMol-v2 relaxed 24 shaken starts, with any groups turned, and no other isomer tried. DFT relaxed the shape that it has in the crystal's start, and the potential's lowest. They ended within 0.3 kJ/mol. One ring was then turned halfway to its next atom and it was relaxed again, which gained under 0.3 kJ/mol, if anything.", "ligand_atoms_at_bonding_distance": "Ru has 10 C", "dipole_D": 2.04, "structure_Å": "Ru -0.073 0.384 0.043; C -0.521 -2.181 -3.017; C 0.901 -2.144 -2.912; C -1.255 -1.067 -2.694; C 1.533 -1.032 -2.425; C 1.809 3.087 0.309; C 2.245 -0.386 2.284; C 0.908 -2.788 0.636; C -0.098 1.666 3.081; C -2.198 -2.195 0.376; C -2.839 0.557 1.884; C -0.530 2.442 -0.510; C -0.646 0.126 -2.192; C 1.480 1.176 -1.290; C 0.792 0.131 -2.007; C 0.894 2.248 -0.551; C 0.816 -0.466 1.843; C 0.217 -1.553 1.116; C -0.233 0.475 2.185; C -1.196 -1.279 1.000; C -1.484 -0.038 1.659; H -1.013 -3.076 -3.405; H 1.488 -3.011 -3.224; H -2.336 -1.061 -2.857; H 2.624 -1.009 -2.336; H 1.282 3.450 1.203; H 2.138 3.977 -0.256; H 2.708 2.536 0.625; H 2.389 -0.894 3.255; H 2.572 0.656 2.405; H 2.917 -0.866 1.557; H 1.973 -2.602 0.433; H 0.460 -3.164 -0.295; H 0.847 -3.595 1.389; H -0.372 1.407 4.119; H 0.932 2.047 3.098; H -0.758 2.488 2.764; H -3.093 -1.649 0.042; H -2.522 -2.959 1.105; H -1.779 -2.719 -0.495; H -3.529 0.307 1.065; H -2.789 1.653 1.952; H -3.285 0.184 2.825; H -0.875 3.128 0.273; H -1.120 2.528 -1.423; H -1.193 1.046 -2.370; H 2.560 1.033 -1.167"}}}, "run_times": ["r²SCAN single point on a molecule, to choose its spin, in VASP (47 atoms): 194 s on 16 vCPUs (AMD EPYC).", "rev-vdW-DF2 relaxation of a crystal and its cell in VASP (188 atoms): 1,976 s on 16 vCPUs (AMD EPYC).", "single points on a crystal, up to r²SCAN+rVV10, in VASP (188 atoms): 1,702 s on 16 vCPUs (AMD EPYC).", "single points on a crystal, up to PBE0, in VASP (188 atoms): 5,053 s on 32 vCPUs (AMD EPYC).", "rev-vdW-DF2 single point on a molecule in its crystal's shape, in VASP (47 atoms): 143 s on 16 vCPUs (AMD EPYC).", "a search of a molecule's shapes, with the learned potential OrbMol-v2 (47 atoms): 131 s on 8 vCPUs (Intel Xeon).", "rev-vdW-DF2 relaxation of a molecule in VASP, 3 runs (47 atoms): 1,461 to 1,590 s each on 16 vCPUs (AMD EPYC).", "single points on a molecule, up to r²SCAN+rVV10, in VASP (47 atoms): 326 s on 16 vCPUs (AMD EPYC).", "single points on a molecule, up to PBE0, in VASP (47 atoms): 206 s on 16 vCPUs (AMD EPYC)."]}